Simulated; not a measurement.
{"formula": "ScZrCuZn", "space_group": "F-43m", "property": "relaxed structure and formation energy", "method": {"name": "r²SCAN", "program": "dft", "known_error": "On alloys and other crystals with few anions or none in our tests, it missed measured formation enthalpies by 0.05 eV per atom and volumes by 1.5% on average. Its competing phases and elements may have used any of our builds. Put on one zero, their energies agreed within 0.13 meV per atom in nine of ten, but about one magnetic run in fifty ended in another state."}, "notes": ["A learned potential took the relaxation's first steps, and DFT finished it. No distortion of lower symmetry was looked for, except any that an order of spins or orbitals brings, so the crystal may be unstable against one.", "The hull is built from a list of measured and predicted phases of these elements, in the same method. Most of those were relaxed by a learned potential and then loosely by DFT, which in a few left the potential's cell as it was.", "In our tests the cohesive energies of 22 transition metals missed by 0.4 eV per atom on average, and a compound carries its elements' errors in proportion.", "The states at the Fermi level are averaged over about 0.1 eV.", "Our list of phases has no other structure of this formula, so none was compared.", "r²SCAN can give a metal moments that are too large, or that the real one lacks, and can choose the wrong order."], "structure": {"cell": {"a": 6.579}, "sites": [["Sc", "4a", 0, 0, 0], ["Zr", "4b", 0.5, 0.5, 0.5], ["Cu", "4c", 0.25, 0.25, 0.25], ["Zn", "4d", 0.75, 0.75, 0.75]], "relaxed_in": "r²SCAN", "before_relaxation": {"source": "a calculated one from the Alexandria database", "space_group": "F-43m", "cell": {"a": 6.622}, "sites": [["Sc", "4a", 0, 0, 0], ["Zr", "4b", 0.5, 0.5, 0.5], ["Cu", "4c", 0.25, 0.25, 0.25], ["Zn", "4d", 0.75, 0.75, 0.75]]}}, "values": {"formation_energy_eV_per_atom": -0.242, "energy_above_hull_meV_per_atom": 54, "cohesive_energy_eV_per_atom": 4.01, "band_gap_eV": 0.0, "states_at_fermi_level_per_eV_per_atom": 0.7, "unenhanced_sommerfeld_coefficient_mJ_per_K2_per_mol_of_atoms": 1.64, "density_g_per_cm3": 6.18, "volume_Å3_per_atom": 17.8, "magnetic_order": "ferromagnetic", "kind_of_order_is_decided_in_this_method": true, "net_moment_μB_per_formula_unit": 1.09, "dimensions_of_bonding": 3, "is_polar": false, "nearest_neighbours_Å": {"Sc–Cu": 2.85, "Sc–Zn": 2.85, "Zr–Cu": 2.85}, "neighbours": {"Sc": "4 Cu at 2.85 Å, 4 Zn at 2.85 Å and 6 Zr at 3.29 Å", "Zr": "4 Cu at 2.85 Å, 4 Zn at 2.85 Å and 6 Sc at 3.29 Å", "Cu": "4 Zr at 2.85 Å, 4 Sc at 2.85 Å and 6 Zn at 3.29 Å", "Zn": "4 Sc at 2.85 Å, 4 Zr at 2.85 Å and 6 Cu at 3.29 Å"}, "lowest_mixture_of_other_formulas": [{"formula": "ScCu", "space_group": "Pm-3m", "share_of_atoms": 0.5, "formation_energy_eV_per_atom": -0.27, "structure_is_from": "the Materials Project"}, {"formula": "ZrZn", "space_group": "Pm-3m", "share_of_atoms": 0.5, "formation_energy_eV_per_atom": -0.322, "structure_is_from": "the Materials Project"}], "energy_above_that_mixture_meV_per_atom": 54}, "notes_on_the_results": {"notes": ["The formation energy is relative to hcp Sc (ferromagnetic in r²SCAN, unlike the real metal; the moments lower that metal by about 40 meV per Sc atom), ω-Zr (lower in r²SCAN than its usual form), fcc Cu and hcp Zn."]}, "run_times": {"relaxation_and_ground_state": ["The learned potential PET-MAD, first guess at the structure, which DFT may not use (4 atoms): 16 s on 4 vCPUs (AMD EPYC).", "r²SCAN single point, 9 runs: from 6 s (4 atoms, 9×9×9 k-mesh, light settings) to 36 s (8 atoms, 432 k-points, spin-polarised, light settings) on 4 vCPUs (AMD EPYC), summing to 2.8 min.", "r²SCAN single point, 3 runs (spin-polarised): from 17 s (16 atoms, 216 k-points, light settings) to 66 s (16 atoms, 864 k-points) on 16 vCPUs (AMD EPYC), summing to 1.9 min.", "r²SCAN relaxation (4 atoms, 8×8×8 k-mesh, spin-polarised, 4 steps): 14 s on 4 vCPUs (AMD EPYC).", "r²SCAN relaxation, 4 runs (spin-polarised): from 10 s (4 atoms, 14×14×14 k-mesh, 3 steps) to 2.0 min (16 atoms, 864 k-points, 5 steps) on 16 vCPUs (AMD EPYC), summing to 2.7 min.", "r²SCAN single point with band energies (4 atoms, 3,456 k-points, bands at 108 k-points, spin-polarised): 28 s on 4 vCPUs (AMD EPYC).", "Together these used 89 vCPU-minutes."]}}